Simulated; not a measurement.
{"formula": "C14H6Cl2CuN2O8", "space_group": "P-1", "property": "effective masses", "method": {"name": "r²SCAN+rVV10 without spin–orbit coupling or phonons, as the bare bands' conductivity masses, averaged over each edge's carriers at 300 K", "program": "The DFT code and BoltzTraP2 26.3.1"}, "notes": ["A carrier's mass is the harmonic mean over directions.", "The distance to the next band is the least at one k-point, among the states within 0.1 eV of the edge.", "The moments are held in their order, which a real crystal may have lost at 300 K. Another order, even of nearly the same energy, can halve or double a heavy mass.", "Values are capped at 50 mₑ. A heavier mass is only rough, and the interpolation's noise can make it far too light.", "The remaining notes are on the crystal's structure and ground state.", "Without a U, the gap in r²SCAN+rVV10 of a compound with moments on an open d shell can be several times too narrow.", "r²SCAN+rVV10 can choose the wrong magnetic order, or give one to a crystal that really has none."], "caution": "Some of these results are doubtful; see the notes after them.", "values": {"electron_mass_mₑ": "over 50", "electron_masses_by_direction_mₑ": {"at 7° from [1−10]": "over 50", "at 15° from the normal to the ab plane": "over 50", "at 24° from a": "over 50"}, "electron_density_of_states_mass_mₑ": 19, "effective_density_of_conduction_states_at_300_K_per_cm3": 2.1e+21, "distance_to_the_next_conduction_band_of_its_spin_eV": 0.0, "hole_mass_mₑ": 4.5, "hole_masses_by_direction_mₑ": {"along a": 1.5, "at 5° from b": "over 50", "normal to the ab plane": "over 50"}, "hole_density_of_states_mass_mₑ": 5.7, "effective_density_of_valence_states_at_300_K_per_cm3": 3.4e+20, "distance_to_the_next_valence_band_of_its_spin_eV": 0.11}, "structure": {"cell": {"a": 4.978, "b": 11.63, "c": 13.845, "alpha": 83.48, "beta": 84.97, "gamma": 85.49}, "sites": [["Cu", "2i", 0.2092, 0.0508, 0.4711], ["C", "2i", 0.0151, 0.7835, 0.0638], ["C", "2i", 0.0177, 0.8688, 0.2456], ["C", "2i", 0.0247, 0.9094, 0.3437], ["C", "2i", 0.1278, 0.2262, 0.7635], ["C", "2i", 0.1305, 0.2664, 0.8539], ["C", "2i", 0.156, 0.9206, 0.1621], ["C", "2i", 0.1611, 0.8782, 0.0724], ["C", "2i", 0.2442, 0.8225, 0.5862], ["C", "2i", 0.224, 0.4427, 0.277], ["C", "2i", 0.249, 0.4383, 0.3759], ["C", "2i", 0.3829, 0.3647, 0.2234], ["C", "2i", 0.4161, 0.7247, 0.6335], ["C", "2i", 0.4387, 0.7196, 0.7331], ["C", "2i", 0.4294, 0.3555, 0.4195], ["O", "2i", 0.0063, 0.1824, 0.405], ["O", "2i", 0.1375, 0.1148, 0.1819], ["O", "2i", 0.1602, 0.1217, 0.5927], ["O", "2i", 0.2143, 0.9715, 0.3548], ["O", "2i", 0.298, 0.4157, 0.5703], ["O", "2i", 0.3528, 0.7065, 0.4423], ["O", "2i", 0.37, 0.9084, 0.5456], ["O", "2i", 0.4732, 0.9695, 0.8614], ["N", "2i", 0.2841, 0.0301, 0.1626], ["N", "2i", 0.4594, 0.3544, 0.5227], ["H", "2i", 0.0133, 0.75, -0.006], ["H", "2i", 0.0854, 0.5066, 0.2413], ["H", "2i", 0.1319, 0.4992, 0.4189], ["H", "2i", 0.2373, 0.2681, 0.6999], ["H", "2i", 0.2725, 0.9202, 0.0091], ["H", "2i", 0.323, 0.7816, 0.7758], ["Cl", "2i", 0.3199, 0.3827, 0.8632], ["Cl", "2i", 0.3619, 0.3743, 0.0992]], "relaxed_in": "r²SCAN+rVV10", "starting_structure": "a measured one from the Crystallography Open Database"}, "ground_state": {"method": "r²SCAN+rVV10", "program": "dft", "energy_above_hull_meV_per_atom": 443, "magnetic_order": "antiferromagnetic"}, "notes_on_the_results": {"notes": ["Electrons: 430 mₑ at 7° from [1−10], 1100 at 15° from the normal to the ab plane and 6000 at 24° from a, with a harmonic mean of 870. Their density-of-states mass, with all bands and valleys, is 19.0 mₑ. Two bands of one spin meet at the edge, to within 5 meV.", "Holes: 1.51 mₑ along a, 1900 at 5° from b and over 40000 normal to the ab plane, with a harmonic mean of 4.52. Their density-of-states mass, with all bands and valleys, is 5.67 mₑ. At the edge's own wavevector, the next band of its spin lies 0.21 eV lower. Among the states within 0.1 eV of the edge, that vertical distance falls to about 0.11 eV.", "The gap of these bands, 1.57 eV, is well under HSE06's, 3.56, but HSE06 can overstate the gaps of such compounds, so either may be the nearer.", "The magnetic cell is twice as large as the crystal's primitive cell. That folds the bands, so the next band can be the same one, brought from another wavevector."], "on_the_method": {"known_error": "We have no test on magnets or on bands as narrow as its electrons' and holes', whose masses depend strongly on the functional, and whose real carriers often hop as small polarons."}}, "run_times": {"this_property": ["r²SCAN+rVV10 single point with band energies, 7 runs (132 atoms, 36 k-points, spin-polarised): from 95 s (bands at 1 k-point) to 10 min (bands at 160 k-points) on 16 vCPUs, summing to 49 min.", "BoltzTraP2, band interpolation and Boltzmann transport (132 atoms, 12 bands, 174 irreducible k-points): 3 s on 4 vCPUs (AMD EPYC).", "Together these used 13 vCPU-hours."]}}